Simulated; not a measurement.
{"material": "amorphous La₀.₆Ta₀.₄O₁.₃₈N₀.₃₅ on GaN", "family": "amorphous insulators on GaN and silicon carbide", "design": {"channel": "GaN", "host": "La", "guest": "Ta", "share": 0.4, "nitrogen": 0.2}, "what": "band alignment of amorphous La₀.₆Ta₀.₄O₁.₃₈N₀.₃₅ on GaN(0001)", "method": "The line-up is the mean of 10 stacks in r²SCAN, and the insulator's edges are the median of 6 vibrating cells in dielectric-dependent PBE0. All were quenched with the learned potential PET-MAD. The channel's edges are HSE06's, with spin–orbit coupling. The code is our DFT code, but for the channel's lattice and spin–orbit shift and the permittivity, which are VASP's. The interfaces are abrupt, with no interlayer. A stack has a gap if r²SCAN gives it over 0.3 eV at its one k-point. The others are averaged in, and the barriers are unsound if they are the majority. The optical permittivity is from r²SCAN in VASP.", "check_against_measurements": {"summary": "Barriers for holes were compared with 18 photoemission values from three groups, mostly of simple oxides on GaN. A change of insulator within one group's values was 0.63 eV off, against 1.03 eV for predicting no change, but among the metal oxides alone it was hardly better than predicting no change. Barriers for electrons failed the same check (1.6 eV off, no better than no change), and oxynitrides, the interface's own dipole and the other properties are unchecked.", "properties": {"barrier for holes": {"bar": "missed, with an error in a change of 0.63 eV, where 0.5 was allowed and predicting no change gives 1.03", "least_change_taken_as_resolved": "0.65 eV"}}, "failed": {"barrier for electrons": "an error in a change of 1.63 eV, against a bar of 0.50 and 1.60 for predicting no change"}}, "known_limit": "Against 12 measured cases on GaN and SiC, ten of this method's conduction edges were within about 0.8 eV, as often high as low. MgO's was about 3 eV too low, and that of an oxide of Al and Ti 1.5 eV too high. So a change in the barrier for electrons between insulators was no better than predicting none.", "caveats": ["By our own rule, a cell is partly crystallised if its cations' strongest Bragg peak is over half a perfect crystal's. Glassy ones have 0.15 to 0.4 of it, and some lie between.", "The hybrid's gaps of these glasses can miss those of real films by about 2 eV either way. Silica's is 9.9 eV against a measured 8.9 (Afanas'ev and Stesmans, 2000), and MgO's barriers on GaN are 2.3 eV for holes and 0.1 for electrons, against a measured 1.2 and 2.8 (Supardan and colleagues, 2019)."], "against_photoemission": "This very pair wasn't compared. In the check's La₂O₃ on GaN, the barrier for holes is 0.97 eV below one group's measured value. Nitrogen moves the valence edge, and this design may miss by another amount.", "percent_of_stacks_with_a_gap": 100.0, "channel_gap_ev": 3.154, "values": {"electron_barrier_ev": 1.425, "hole_barrier_ev": -0.079, "insulator_gap_ev": 4.5, "density_g_cm3": 6.923, "optical_permittivity": 4.54}, "standard_errors_of_sampling": {"electron_barrier_ev": 0.101, "hole_barrier_ev": 0.089, "insulator_gap_ev": 0.086, "density_g_cm3": 0.059, "optical_permittivity": 0.057}, "partly_crystallised_but_counted_with_the_rest": {"stacks": "0 of 10", "cells_of_the_glass": "0 of 6"}, "definitions": "The barrier for holes is the channel's valence edge less the insulator's, and that for electrons is the insulator's conduction edge less the channel's. By our own rule, the glass's valence edge passes over one filled level for every 20 anions, which in oxides usually puts it 0.2 to 0.7 eV under the highest, and with nitrogen can put it further. Its conduction edge passes over up to as many empty levels that are spread over fewer than ten atoms.", "run_times": ["r²SCAN and HSE06 on the channel's crystal in our DFT code (4 atoms): 11 s on 16 vCPUs (Intel Xeon).", "melt, quench and vibrations of the glass with PET-MAD, 6 runs (95 atoms): 1,304 to 1,550 s each on 4 vCPUs (AMD EPYC, Intel Xeon).", "r²SCAN relaxation of the glass in our DFT code, 6 runs (95 atoms): 236 to 1,063 s each on 16 vCPUs (Intel Xeon).", "levels of the glass in our DFT code, once with HSE06 and twice with dielectric-dependent PBE0, 6 runs (95 atoms): 405 to 642 s each on 16 vCPUs (Intel Xeon).", "melt and quench of the insulator on the channel with PET-MAD, 10 runs (277 atoms): 941 to 5,891 s each on 16 vCPUs (AMD EPYC, Intel Xeon).", "r²SCAN relaxation of the stack in our DFT code, 10 runs (367 atoms): 528 to 1,351 s each on 16 vCPUs (Intel Xeon)."]}